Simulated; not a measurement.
{"formula": "KBiHgSe3", "space_group": "P2_1/m", "property": "orbital make-up of the electronic states", "method": {"name": "r²SCAN+rVV10, with Löwdin's projections of the states", "program": "our DFT code", "known_error": "In our tests on 61 crystals, our DFT code and VASP agreed within 0.05 eV on a centre and 1 point on a share nine times in ten, but another choice of orbitals often changes a share by 10 to 60% of itself, and typically moves a centre by 0.1 eV, or by 0.3 for an early metal's d and 0.7 for a metal's p."}, "notes": ["Our DFT code projects the states on free atoms' orbitals, made orthogonal by Löwdin's method, and our own script averages over energy, so counts and shares are approximate.", "A shell's centre is the mean energy of the middle 80% of its filled states, over all its element's atoms, and its marks are the means around their 10% and 90% points. Its count includes its share of the bonds, so a formally empty shell has one too.", "Energies are from the valence-band top, and states are counted down to −17 eV. A shell may have gaps between its marks, so its centre is a mean and needn't be a level. Weight in a distant band can pull a mark far out, and the centre too.", "The shares of the highest filled and the lowest empty state are means over any states that are degenerate with them. Those within 0.3 eV can differ, since a flatter band nearby can outweigh that state.", "These states are calculated without spin–orbit coupling, which would split Bi 6p, Hg 5d and Se 4p.", "The remaining notes are on the crystal's structure and ground state.", "Without spin–orbit coupling, the gap in r²SCAN+rVV10 of a compound of Pb, Bi or Po can be far wider than the real one, as it is in PbTe and Bi₂Te₃.", "With spin–orbit coupling a gap in r²SCAN+rVV10 is usually too narrow, so it needn't be nearer the real one than the gap without."], "caution": "Some of these results are doubtful; see the notes after them.", "structure": {"cell": {"a": 8.828, "b": 4.286, "c": 9.883, "beta": 103.58}, "sites": [["K", "2e", 0.1973, 0.25, 0.2459], ["Bi", "2e", 0.6691, 0.25, 0.1275], ["Hg", "2e", 0.099, 0.25, 0.6138], ["Se", "2e", 0.1048, 0.25, 0.8828], ["Se", "2e", 0.5575, 0.25, 0.8448], ["Se", "2e", 0.7711, 0.25, 0.4771]], "relaxed_in": "r²SCAN+rVV10", "starting_structure": "a calculated one from the Alexandria database"}, "values": {"filled_shells": {"K 3p": {"electrons_per_atom": 6.0, "centre_eV": -13.32, "lower_mark_eV": -13.4, "upper_mark_eV": -13.1}, "Bi 6s": {"electrons_per_atom": 2.0, "centre_eV": -9.88, "lower_mark_eV": -13.1, "upper_mark_eV": -3.4}, "Bi 6p": {"electrons_per_atom": 2.3, "centre_eV": null, "lower_mark_eV": null, "upper_mark_eV": -1.7}, "Hg 5d": {"electrons_per_atom": 10.0, "centre_eV": -6.38, "lower_mark_eV": -6.7, "upper_mark_eV": -5.4}, "Se 4p": {"electrons_per_atom": 4.8, "centre_eV": -1.65, "lower_mark_eV": -4.5, "upper_mark_eV": -0.4}}, "shares_within_0.3_eV_of_the_valence_band_top_percent": {"Se 4p": 87, "Bi 6s": 6, "Hg 5d": 4, "Bi 6p": 1, "the rest": 2}, "shares_within_0.3_eV_of_the_conduction_band_bottom_percent": {"Bi 6p": 30, "Se 4p": 28, "the rest": 41}, "shares_of_the_highest_filled_state_percent": {"Se 4p": 88, "Bi 6s": 7, "Hg 5d": 3, "Bi 6p": 1, "the rest": 2}, "shares_of_the_lowest_empty_state_percent": {"Bi 6p": 54, "Se 4p": 16, "the rest": 30}}, "ground_state": {"method": "r²SCAN+rVV10", "program": "our DFT code", "energy_above_hull_meV_per_atom": 43, "magnetic_order": "none"}, "notes_on_the_results": {"notes": ["Part of Bi 6p lies far down, among the s bands, which pull its lower mark down to −10.5 eV, and can pull its centre too, which comes out at −3.51 eV, so neither is given as a value.", "The highest energy at which K 3p holds most of the states is −13.09 eV, with no empty range between that and the next filled states.", "The rest of the states lies in shells that aren't named, such as most elements' outer s, or in no orbital, as between the atoms. At the conduction-band bottom it is so large that the named shells are a poor description. Most metals' empty p shells aren't projected on, so their neighbours' counts and shares take in part of that weight."]}, "run_times": {"this_property": ["Our DFT code, r²SCAN+rVV10 single point with density of states (12 atoms, 54 k-points, 546-point k-mesh for the density of states): 57 s on 16 vCPUs (Intel Xeon)."]}}